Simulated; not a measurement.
{"formula": "TiNb6Pt", "space_group": "Amm2", "property": "orbital make-up of the electronic states", "method": {"name": "r²SCAN, with Löwdin's projections of the states", "program": "our DFT code", "known_error": "In our tests on 61 crystals, our DFT code and VASP agreed within 0.05 eV on a centre and 1 point on a share nine times in ten, but another choice of orbitals often changes a share by 10 to 60% of itself, and typically moves a centre by 0.1 eV, or by 0.3 for an early metal's d and 0.7 for a metal's p."}, "notes": ["Our DFT code projects the states on free atoms' orbitals, made orthogonal by Löwdin's method, and our own script averages over energy, so counts and shares are approximate.", "A shell's centre is the mean energy of the middle 80% of its filled states, over all its element's atoms, and its marks are the means around their 10% and 90% points. Its count includes its share of the bonds, so a formally empty shell has one too.", "Energies are from the Fermi level, and states are counted down to −12 eV, or −17 for Ti 3d and Nb 4d. A shell may have gaps between its marks, so its centre is a mean and needn't be a level. Weight in a distant band can pull a mark far out, and the centre too.", "Densities of states are of both spins, and are converged to about 5%, except beside narrow peaks and in dips. Those at the Fermi level are averaged over about 0.1 eV, so beside a steep edge they take in its tail.", "The rest of the states lies in shells that aren't named, such as most elements' outer s, or in no orbital, as between the atoms. Most metals' empty p shells aren't projected on, so their neighbours' counts and shares take in part of that weight.", "These states are calculated without spin–orbit coupling, which would split Pt 5d."], "structure": {"cell": {"a": 4.501, "b": 9.433, "c": 6.509}, "sites": [["Ti", "2a", 0, 0, 0], ["Nb", "2a", 0, 0, 0.492], ["Nb", "2b", 0.5, 0, 0.2462], ["Nb", "4d", 0, 0.2494, 0.7473], ["Nb", "4e", 0.5, 0.2488, 0.9973], ["Pt", "2b", 0.5, 0, 0.7508]], "relaxed_in": "r²SCAN", "starting_structure": "a calculated one from the Alexandria database"}, "values": {"filled_shells": {"Ti 3d": {"electrons_per_atom": 2.8, "centre_eV": -1.38, "lower_mark_eV": -3.8, "upper_mark_eV": -0.2}, "Nb 4d": {"electrons_per_atom": 4.3, "centre_eV": -1.78, "lower_mark_eV": -3.9, "upper_mark_eV": -0.4}, "Pt 5d": {"electrons_per_atom": 8.7, "centre_eV": -4.22, "lower_mark_eV": -4.7, "upper_mark_eV": -2.3}}, "states_at_the_fermi_level_per_eV_per_atom": 0.96, "mean_states_per_eV_per_atom_in_ranges_from_the_fermi_level": {"−1.5 to 0 eV": 1.28, "−0.3 to 0 eV": 1.19, "0 to 0.3 eV": 0.67, "0 to 1.5 eV": 0.75}, "shares_at_the_fermi_level_percent": {"Nb 4d": 67, "Ti 3d": 15, "Pt 5d": 3, "the rest": 15}, "states_at_the_fermi_level_per_eV_per_atom_of_its_element": {"Ti 3d": 1.18, "Nb 4d": 0.86, "Pt 5d": 0.25}}, "ground_state": {"method": "r²SCAN", "program": "our DFT code", "energy_above_hull_meV_per_atom": 51, "magnetic_order": "none"}, "notes_on_the_results": {"notes": ["Within 1.5 eV of the Fermi level the density of states, per eV and atom and averaged over about 0.1 eV, is highest (1.45) at −0.40 eV. It stays above half of that from −2.12 to +0.13 eV, which reaches beyond those 1.5 eV. Within 1.5 eV of the Fermi level it is lowest (0.54) at +0.35 eV."]}, "run_times": {"this_property": ["Our DFT code, r²SCAN single point with density of states (8 atoms, 392 k-points, 2,160-point k-mesh for the density of states): 36 s on 16 vCPUs (AMD EPYC)."]}}